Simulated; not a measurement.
{"step": "AlH2(N(CH3)3)* → AlH2* + N(CH3)3*", "face": "Cu(111)", "about": "Part of a network of reactions for the thermal atomic layer deposition of Cu on itself. The slab was cut from the crystal at rev-vdW-DF2's lattice (a = 3.608 Å), and is 6.2 Å thick, with its lowest 50% of atoms held. In rev-vdW-DF2's tests of this slab with Cl, CO and an adatom, a finer k-mesh than the energies' moved an energy of adsorption by up to 0.02 eV (1.4%), a wider cell (where the site was the same) by 0.03 eV (2.2%), and more held layers by 0.04 eV (3.0%), where the percentages are of those energies' mean size.", "method": "Plane-wave PAW DFT in our DFT code. rev-vdW-DF2 made the structures and vibrations, from starts that learned potentials proposed, and r²SCAN+rVV10, optB88-vdW and RPBE are single points on those structures. optB88-vdW is close kin to rev-vdW-DF2, so their agreement shows little, and RPBE has no dispersion, so it binds large fragments too weakly. A star marks what is adsorbed. Each fragment is alone in its cell on a clean face, where a film that grows is crowded and rough. Energies are electronic, with no zero-point energy unless they say so. The slab is Cu64, with its lowest 32 atoms held, in a cell of 0.90 nm² by 25 Å, with a dipole correction. Its k-mesh is 2×2 shifted for structures and 4×4 shifted for energies, which are extrapolated from a Gaussian smearing of 0.2 eV. Each energy had a search for lower electronic states. rev-vdW-DF2's also tested for a magnet, and the other methods have spin only where it found one. Wavenumbers are with the slab held still, so by the reduced mass the stretch of a bond to one of its atoms is too low, by up to about half where that atom is much the lighter. Reactants and products are each at their lowest found, and apart, from runs that aren't among those timed here. Atoms count as bonded within 1.22 times the sum of their covalent radii plus 0.1 Å, and hollows of different stacking aren't told apart.", "search": "The learned potential PET-MAD began 18 scans and 40 guesses with the bonds half made, and refined the lowest, which it also tried at 24 other places. Another learned potential climbed from 32 copies of the lowest tops. DFT tried 3 of the lowest paths, and a lower one may exist. Moves between sites and conformers are taken to be faster than the step. One calculator jumped between all these structures, which is the likely cause of any warning on its trajectory's energy.", "known_errors": ["Against 15 barriers of small molecules on Ru, Rh, Ir and NiAl, derived from measurements (three are those of functionals that match molecular beams, one of them RPBE), the mean absolute error was 0.41 eV (46% of the mean size) in rev-vdW-DF2, 0.50 (55%) in r²SCAN+rVV10, 0.35 (39%) in optB88-vdW and 0.16 (18%) in RPBE. On average rev-vdW-DF2 put the 7 from the gas 0.56 eV (77%) too low, the 5 splittings on the surface 0.29 eV (31%) too low and the 3 recombinations 0.28 eV (22%) too high. In rev-vdW-DF2, 29 differences between them of over 0.2 eV (0.87 on average) were 58% off, and 86% had the right sign. So rev-vdW-DF2 missed our pass mark (0.2 eV and 25%, with differences under 50% off and 85% right in sign). RPBE met it. Trends between faces are barely tested. No measured case had a halogen, a precursor or a large ligand, or was on Mo or a silicide.", "In all 26 whole reactions that were checked against tabulated enthalpies (of metal halides, carbonyls and RuO₄), all four methods put the way from the gaseous precursor to the film too far uphill, by a mean 1.6 to 1.9 eV a molecule (47% to 57% of the mean size). Their spread doesn't show this error, and how it's shared among the steps is unknown.", "A random 162 steps were searched again on PET-MAD alone, about three times as hard and from another seed. In rev-vdW-DF2 its top was over 0.1 eV lower (about 14% of a typical barrier) in 24, and that much higher in 11. Only 10 of the lower ones were converged saddles that lead to the products, and those were at most 0.5 eV lower.", "As a test of the program alone, VASP made r²SCAN+rVV10 single points on the same structures for 1099 steps of smaller fragments without spin. Its barriers differed from our DFT code's by a mean 0.004 eV (0.6% of their mean size), and by at most 0.03."], "outcome": "The top is a saddle that was converged on DFT's forces, with a negative curvature along its mode. DFT relaxations from its two sides gave the structures before and after it. Those could stop at 0.05 eV/Å, so either may be a shelf and no true minimum.", "top_above_the_reactants_eV": {"rev-vdW-DF2": 0.78, "r²SCAN+rVV10": 0.84, "optB88-vdW": 0.77, "RPBE": 0.69, "range": "0.15 eV, 19% of their mean size (0.07 eV without RPBE)"}, "reaction_energy_eV": {"rev-vdW-DF2": 0.42, "r²SCAN+rVV10": 0.35, "optB88-vdW": 0.43, "RPBE": 0.66, "range": "0.31 eV, 67% of their mean size (0.08 eV without RPBE)", "signs": "agree"}, "rates": {"about": "By transition-state theory, at kT/h over the highest in free energy of the top and the two sides, with no tunnelling, diffusion or count of equivalent paths. Where two fragments meet, a constant is per site, and is to be multiplied by both coverages. The adsorbate's atoms vibrate harmonically on a rigid slab, with imaginary modes and those under 50 cm⁻¹ raised to that, which understates the entropy of what is loosely bound.", "°C": [200, 300, 400], "forward": {"rev-vdW-DF2_zero_point_change_to_the_top_eV": -0.07, "rev-vdW-DF2_prefactor_over_the_top_at_300_°C_per_s": "2.0e+13", "log10_rate_constant_per_s": {"rev-vdW-DF2": [5.7, 7.1, 8.1], "r²SCAN+rVV10": [5.1, 6.6, 7.6], "optB88-vdW": [5.8, 7.2, 8.1], "RPBE": [6.6, 7.8, 8.7], "range": [1.5, 1.2, 1.1], "range_without_RPBE": [0.7, 0.6, 0.5]}}, "backward": {"rev-vdW-DF2_zero_point_change_to_the_top_eV": -0.02, "rev-vdW-DF2_prefactor_over_the_top_at_300_°C_per_s": "1.1e+13", "log10_rate_constant_per_s": {"rev-vdW-DF2": [9.4, 10.1, 10.6], "r²SCAN+rVV10": [8.1, 9.0, 9.6], "optB88-vdW": [9.6, 10.2, 10.7], "RPBE": [12.9, 13.0, 13.0], "range": [4.8, 4.0, 3.4], "range_without_RPBE": [1.5, 1.2, 1.1]}}}, "in_rev-vdW-DF2": {"apart": {"AlH2(N(CH3)3)*": "Al to 3 Cu; H to 1 Cu", "AlH2*": "Al to 3 Cu; H to 1 Cu", "N(CH3)3*": "N to 1 Cu"}, "along_the_path": {"before": {"eV_against_the_top_on_the_structures_mesh": -0.77, "parting_Al1–N6_Å": 2.09, "bonded": "Al to 3 Cu; H to 1 Cu"}, "top": {"eV_against_the_top_on_the_structures_mesh": 0.0, "parting_Al1–N6_Å": 3.48, "bonded": "Al to 3 Cu; H to 1 Cu"}, "after": {"eV_against_the_top_on_the_structures_mesh": -0.12, "parting_Al1–N6_Å": 3.98, "bonded": "Al to 3 Cu; H to 1 Cu"}}, "at_the_top": {"bonds_to_the_slab_Å": {"Al1–Cu(s)": [2.4, 2.41, 2.49], "H15–Cu(s)": [1.63]}, "own_bonds_Å": {"C2–N6": 1.46, "N6–C7": 1.46, "N6–C11": 1.46, "Al1–H15": 1.79, "Al1–H16": 1.59}, "bader_charge_e": 0.62, "bader_charges_e": {"Al1": 1.84, "C2": 0.32, "N6": -0.96, "C7": 0.32, "C11": 0.33}, "work_function_eV": {"clean": 5.02, "with_it": 4.42}, "d_band_centre_of_the_bonded_atoms_when_clean_eV": -2.44, "largest_move_of_a_slab_atom_Å": 0.1, "wavenumbers_cm-1": "57i 30 45 59 82 103 124 157 266 277 289 301 320 386 411 420 427 474 815 1017 1019 1031 1034 1074 1084 1164 1247 1249 1358 1378 1389 1408 1421 1425 1429 1444 1449 1456 1867 2817 2829 2838 2919 2966 2968 2972 3018 3022", "structure_Å": "Al1 0.00 0.00 1.90; C2 3.97 2.35 3.14; H3 4.42 2.67 4.11; H4 4.67 1.66 2.65; H5 3.85 3.24 2.50; N6 2.68 1.70 3.33; C7 1.73 2.64 3.93; H8 1.58 3.49 3.26; H9 2.10 3.02 4.91; H10 0.76 2.15 4.10; C11 2.85 0.50 4.16; H12 1.88 0.02 4.33; H13 3.30 0.74 5.15; H14 3.51 -0.21 3.64; H15 1.43 -1.06 1.70; H16 -0.35 0.08 3.45; Cu(s) 1.29 -0.89 0.08; Cu(s) -0.07 1.42 -0.03; Cu(s) -1.35 -0.83 -0.01"}}, "run_times": ["a search for a fragment's poses with the learned potential PET-MAD (80 atoms): 705 s on 16 vCPUs (Intel Xeon).", "a search for a step's saddles with the learned potential PET-MAD (80 atoms): 2,098 s on 16 vCPUs (AMD EPYC).", "rev-vdW-DF2 search for a saddle and its ends in our DFT code, with the learned potential PET-MAD choosing the steps, 2 runs (80 atoms): 515 to 624 s each on 16 vCPUs (AMD EPYC, Intel Xeon).", "rev-vdW-DF2 relaxation of a slab in our DFT code (64 atoms): 33 s on 16 vCPUs (AMD EPYC).", "rev-vdW-DF2 single point on a slab in our DFT code, with a search for lower electronic states, 3 runs (64 to 80 atoms): 22 to 351 s each on 16 vCPUs (AMD EPYC, Intel Xeon).", "r²SCAN+rVV10 single point on a slab in our DFT code, with a search for lower electronic states, 2 runs (64 to 80 atoms): 210 to 306 s each on 16 vCPUs (AMD EPYC, Intel Xeon).", "optB88-vdW single point on a slab in our DFT code, with a search for lower electronic states, 2 runs (64 to 80 atoms): 73 to 114 s each on 16 vCPUs (Intel Xeon).", "RPBE single point on a slab in our DFT code, with a search for lower electronic states, 2 runs (64 to 80 atoms): 50 to 58 s each on 16 vCPUs (AMD EPYC).", "searches for saddles and their ends with a learned potential, and not DFT (80 atoms): 39 s on one shared H100.", "rev-vdW-DF2 force constants of an adsorbate by finite differences in our DFT code, 3 runs (80 atoms): 384 to 1,038 s each on 16 vCPUs (AMD EPYC, Intel Xeon)."]}